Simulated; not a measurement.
{"material": "amorphous Ga₁₇Se₈₃", "family": "selector and phase-change alloys", "design": {"base": "Se", "second": "Ga", "second_percent": 17, "third": null, "third_percent": 0, "fourth": null, "fourth_percent": 0}, "nominal_atomic_percent": {"Ga": 17.0, "Se": 83.0}, "method": "A learned potential (a NEP) made 4 melts of about 100 atoms at 1400 K. The DFT code then cooled them on r²SCAN+rVV10's own forces, from 1200 to 300 K at 14 K/ps under 0.3 GPa, at Γ, with large-core PAW datasets, a cutoff of 300 eV, a smearing of 0.15 eV, steps of 10 fs and a loose convergence of the electrons. It then relaxed the atoms and the volume at 0 K, with its usual datasets. The load was chosen to bring six trial glasses near their measured densities when a learned potential cooled them. So fast a quench leaves more disorder than a real glass has, and the composition may really crystallise or unmix. The DFT code calculated the cells in r²SCAN+rVV10 at Γ, without spin. A cell counts as relaxed if no force is over 0.15 eV/Å. A learned potential proposes how the ions follow a strain or a field, and directions in which it slides are pinned. That can leave one cell's modulus a fifth too high. The moduli are Voigt's averages, an upper bound. Neighbours are counted within 0.4 Å of the sum of their covalent radii but not across four-membered rings, and their means are over the atoms. The mean bond length averages each kind of bond's median. The formation energy is from the elements' crystals, in the same build and at the same cutoff but on their own k-meshes, with no correction. The electrons' responses are plain r²SCAN's. ε∞ and the Born charges are by perturbation theory, on a shifted 2×2×2 mesh. The spectrum is the DFT code's, of independent electrons on a 2×2×2 mesh, with the empty bands raised by HSE06's shift. Tauc's line is fitted where α is 100,000 to 400,000 per cm. The index is at 1550 nm, from that spectrum alone. The index leaves out the defects' absorption, below the Tauc gap or under 0.25 eV in r²SCAN. From that cut up to the foot of the range of Tauc's fit, or to 0.2 eV above the cut if that is higher, ε₂ is capped by a curve of Tauc's form, (1 − cut/E)², which is scaled to meet the spectrum there, so that ε₂ falls to zero with no step. That shape is a choice. The index's standard error holds the cut and the cap still. A nearly gapless cell's index can be a fifth from the others'. The gap between a cell's HSE06 levels is left out where its gap at Γ in r²SCAN+rVV10 is under 0.25 eV, as such a cell may have a lower state with spin. In plain r²SCAN the mean gap of the cells whose HSE06 gaps are given is 1.07 eV at Γ, but 0.95 eV on the spectrum's mesh, so a gap at Γ can overstate a cell's band gap.", "check_against_measurements": "None of these values has been checked against measurements.", "density_g_per_cm3": {"mean": 4.419, "standard_error": 0.03, "cells": 4}, "youngs_modulus_gpa": null, "refractive_index": {"mean": 2.695, "standard_error": 0.014, "cells": 4}, "static_dielectric_constant": {"mean": 11.322, "standard_error": 0.055, "cells": 3}, "tauc_gap_ev": {"mean": 1.35, "standard_error": 0.056, "cells": 4}, "mean_coordination": {"mean": 2.524, "standard_error": 0.01, "cells": 4}, "mean_bond_length_angstrom": {"mean": 2.394, "standard_error": 0.002, "cells": 4}, "formation_energy_ev_per_atom": {"mean": -0.183, "standard_error": 0.003, "cells": 4}, "reuss_lower_bound_on_youngs_modulus_gpa": null, "neighbours": {"Ga": {"Se": {"number": 4.0, "median_distance_angstrom": 2.418}}, "Se": {"Ga": {"number": 0.817, "median_distance_angstrom": 2.418}, "Se": {"number": 1.405, "median_distance_angstrom": 2.365}}}, "spectrum": {"note": "Near and below the gap it includes the defect states that so fast a quench leaves. There one cell's transition can dominate, and so coarse a mesh can exaggerate it.", "photon_energy_ev": [0.4, 0.9, 1.4, 1.9, 2.4, 2.9, 3.4, 3.9, 4.4], "epsilon_2": [0.0, 1.185, 0.24, 1.776, 4.028, 5.928, 6.972, 7.423, 7.089]}, "each_cells_hse06_gap_between_levels_at_gamma_ev": [null, 1.713, 1.431, 1.584], "hse06_shift_of_the_spectrum_ev": 0.522, "each_cells_refractive_index": [2.73, 2.673, 2.67, 2.705], "notes_on_the_results": {"why_null": "Values of youngs_modulus_gpa and reuss_lower_bound_on_youngs_modulus_gpa that aren't known to be sound are left out.", "remarks": ["Cell 1 gave no response to a field. Its gap in r²SCAN is under 0.25 eV, at Γ or on a 2×2×2 mesh, which is too narrow for a response to a field.", "HSE06's highest filled and lowest empty levels at Γ may be a defect's.", "HSE06's shift is how much further apart it puts the six levels on each side of the gap, on average, than r²SCAN does.", "Tauc's line is fitted to the cells' mean r²SCAN spectrum of independent electrons, raised by HSE06's shift, where α is 100,000 to 400,000 cm⁻¹.", "The cells that have a spectrum have a mean density of 4.419 g/cm³.", "The index depends on the place and the shape of its cut. With a linear ramp from 0.2 eV below the cut to 0.2 eV above it, in place of the cap, it would be 2.700."]}, "run_times": ["melt and quench on a learned NEP in LAMMPS, and an anneal on PET-MAD-S 1.6, of which only 4 hot melts are used here, 6 runs (97 to 104 atoms): 668 to 908 s each on 4 vCPUs (AMD EPYC, Intel Xeon).", "r²SCAN+rVV10 dynamics in the DFT code, for one of a quench's four stages, 16 runs (97 to 104 atoms): 187 to 260 s each on one H100.", "r²SCAN+rVV10 relaxation, 4 runs (97 to 104 atoms): 235 to 684 s each on 8 vCPUs (Intel Xeon).", "r²SCAN optical spectrum and HSE06 levels in the DFT code, 4 runs (97 to 104 atoms): 341 to 524 s each on 16 vCPUs (Intel Xeon).", "r²SCAN+rVV10 elastic constants in the DFT code, with the ions' moves proposed by the learned potential PET-MAD-S 1.6, 4 runs (97 to 104 atoms): 179 to 290 s each on 16 vCPUs (AMD EPYC).", "r²SCAN response to a field in the DFT code, 3 runs (97 to 103 atoms): 21 to 23 s each on one H100.", "r²SCAN+rVV10 force constants in the DFT code, along moves proposed by the learned potential PET-MAD-S 1.6, 3 runs (97 to 103 atoms): 133 to 192 s each on 16 vCPUs (AMD EPYC)."]}